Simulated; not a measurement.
{"reaction": "GaMe2(OiPr) → GaMe2(OH) + propene", "what": "Loss of an alkene from OiPr in isopropoxodimethylgallium, in the gas", "ligands": {"Me": "methyl", "OiPr": "isopropoxo", "OH": "hydroxo"}, "about": "Each species is calculated as one uncharged molecule in vacuum, in its lowest form found, whatever its form in a real solid, liquid or vapour. Molecules are chosen to fill series, and some have never been made.", "series": ["Loss of an alkene from OiPr in MMe2(OiPr), in the gas", "Loss of an alkene from X in GaMe2X, in the gas", "Loss of an alkene from OiPr in Ga(OiPr)Z2, in the gas"], "method": {"program": "The DFT code, in Gaussian basis sets, with all electrons and scalar relativity (X2C).", "structures": "Shapes, conformers and spins were searched with the learned potential OrbMol-v2. The lowest few of each spin were then relaxed in PBE0-D3(BJ), which also gave the harmonic vibrations. That used x2c-TZVPPall on C and H, and the energies' basis on other atoms.", "energies": "Single points on those structures, each with a search for lower electronic states, in x2c-TZVPPall (quadruple zeta from K on) with added diffuse functions, and with no counterpoise correction. Open shells are unrestricted, and so is a singlet where that lowers it. Each species has the spin that is lowest in ωB97M-V, which is the main method. ωB97M(2) is a double hybrid.", "CCSD(T)": "On restricted Hartree–Fock orbitals, in x2c-TZVPPall, plus MP2's change on going to x2c-QZVPPall with added diffuse functions. Hf to Hg instead have cc-pwCVTZ-PP and cc-pwCVQZ-PP, with core potentials. The valence is correlated, with any shells just under it, and the rest is frozen. It isn't extrapolated to a complete basis.", "thermal_terms": "An ideal gas at 1 bar, of rigid rotors with PBE0-D3(BJ)'s unscaled harmonic vibrations. The entropy of modes under about 100 cm⁻¹ is damped by Grimme's formula. Only one conformer counts, so entropies and free energies of floppy molecules are rough. All the methods share these terms, and the spin–orbit shift.", "charges_and_bond_orders": "Intrinsic charges and spin populations come from the DFT code's own form of intrinsic atomic orbitals, and bond orders are Wiberg–Mayer indices in similar orbitals.", "spin_orbit_coupling": "Only degenerate radicals' first-order lowering is counted, from their PBE0 orbitals, or for a free atom from the DFT code's built-in PBE atom."}, "check_against_measurements": "This kind of step is unchecked, as the check had no such case. On 16 measured enthalpies of reductive elimination (of H2, CH4, SiH4 or a halogen, mostly from groups 13 and 14), ωB97M-V is off by a mean of 11 kJ/mol (3.7%), and passes the marks that were set beforehand.", "check_of_the_search": "Of 139 random reactions that were searched again, with 2.5 times the effort and other random starts, 0 of 263 species and 2 of 32 saddles came out over 4 kJ/mol lower. The largest fall in a barrier was 41 kJ/mol (13%). The reaction enthalpies moved by a mean of 0.1 kJ/mol (0.04%). That leaves out 1 whose repeat hadn't ended.", "products_less_reactants": {"enthalpy_at_298_K_kJ_per_mol": {"ωB97M-V": 58.8, "PBE0-D3(BJ)": 66.8, "r²SCAN-D4": 63.1, "ωB97M(2)": 61.0, "CCSD(T)": 56.7}, "agreement": "The 5 values agree on its sign. They span 10 kJ/mol, or 17% of ωB97M-V's.", "its_parts_kJ_per_mol": {"ωB97M-V electronic energy": 68.7, "spin–orbit shift": 0.0, "PBE0-D3(BJ) zero-point energy": -12.2, "heating to 298 K": 2.3}, "PBE0-D3(BJ)_entropy_at_298_K_J_per_mol_K": 177, "ωB97M-V_Gibbs_energy_at_1_bar_kJ_per_mol": {"298 K": 6, "500 K": -32, "700 K": -70}, "D3(BJ)_dispersion's_part_of_PBE0's_value_kJ_per_mol": 10.7}, "barrier": {"path": "One step, in the reactant's spin, in which a hydrogen moves from the alkyl group's second carbon to the ligand's donor atom, whose bond to that group breaks. No other mechanism was searched, and one may be faster.", "search": "It's the lowest found in 24 tries with the learned potential OrbMol-v2, refined in PBE0-D3(BJ). It was followed downhill to both sides in PBE0-D3(BJ) too.", "check_against_measurements": "This kind of step is unchecked, as the check had no such case. A check on 9 measured activation energies (of β-hydride elimination from alkyls of B, Al and Ga, and of the decay of SiH4, Si2H6 and GeH4) missed its marks, as only 5 gave a saddle in PBE0. With ωB97M-V added for such saddles, 9 of the same cases give one, and ωB97M-V is off by a mean of 10 kJ/mol (6.3%), and most on Si2H6, whose saddle lies under its products. Its changes between like molecules are 83% off, and too few are clear for a verdict.", "from_the_separate_reactants_to_the_saddle_without_tunnelling": {"enthalpy_at_298_K_kJ_per_mol": {"ωB97M-V": 259.0, "PBE0-D3(BJ)": 252.6, "r²SCAN-D4": 240.0, "ωB97M(2)": 260.2, "CCSD(T)": 262.6}, "agreement": "The 5 values agree on its sign. They span 23 kJ/mol, or 9% of ωB97M-V's.", "its_parts_kJ_per_mol": {"ωB97M-V electronic energy": 279.5, "spin–orbit shift": 0.0, "PBE0-D3(BJ) zero-point energy": -21.2, "heating to 298 K": 0.7}, "PBE0-D3(BJ)_entropy_at_298_K_J_per_mol_K": 6, "ωB97M-V_Gibbs_energy_at_1_bar_kJ_per_mol": {"298 K": 257, "500 K": 256, "700 K": 254}, "D3(BJ)_dispersion's_part_of_PBE0's_value_kJ_per_mol": 0.1}, "saddle_in_PBE0-D3(BJ)": {"imaginary_wavenumber_cm⁻¹": 1790, "breaking": [{"bond": "C–H", "length_Å": 1.443, "order": 0.38}, {"bond": "O–C", "length_Å": 1.823, "order": 0.51}], "forming": [{"bond": "O–H", "length_Å": 1.206, "order": 0.42}], "moving_hydrogen's_intrinsic_charge_e": 0.34, "centre's_intrinsic_charge_e": 1.01, "atoms_Å": "Ga 0.000 0.000 0.000; C -1.543 -1.177 -0.193; H -1.245 -2.154 -0.572; H -2.268 -0.738 -0.883; H -2.046 -1.308 0.768; C 0.046 1.843 0.650; H -0.774 2.043 1.340; H -0.052 2.534 -0.191; H 0.991 2.058 1.151; C 3.020 1.182 -1.709; C 3.243 -0.145 -1.065; C 3.437 -1.317 -1.844; O 1.586 -0.678 -0.524; H 3.992 1.596 -1.994; H 2.532 1.893 -1.043; H 2.426 1.073 -2.617; H 3.683 -0.109 -0.074; H 4.082 -2.092 -1.449; H 2.110 -1.446 -1.292; H 3.436 -1.205 -2.924"}}, "rates": {"method": "Transition-state theory for this one path, with no tunnelling or recrossing. It's capped where the step or its reverse would outrun the collisions of hard spheres 5 Å across. It's the forward rate alone, in the high-pressure limit, so a small molecule at a reactor's pressure can be far slower, and a surface far faster. The rates aren't checked against measurements, and an error of 10 kJ/mol changes one 8-fold at 300 °C. The methods share their entropies, whose error can be tenfold too, and isn't in the spread.", "200 °C": {"log10_of_the_rate_per_s": {"ωB97M-V": -15.3, "PBE0-D3(BJ)": -14.6, "r²SCAN-D4": -13.2, "ωB97M(2)": -15.4, "CCSD(T)": -15.7}, "spread_across_methods_in_powers_of_ten": 2.5, "in_ωB97M-V": {"set_by": "the saddle", "ΔH_kJ_per_mol": 260, "log10_of_the_prefactor_of_exp(−ΔH/RT)_per_s": 13.4}}, "300 °C": {"log10_of_the_rate_per_s": {"ωB97M-V": -10.2, "PBE0-D3(BJ)": -9.6, "r²SCAN-D4": -8.5, "ωB97M(2)": -10.3, "CCSD(T)": -10.5}, "spread_across_methods_in_powers_of_ten": 2.1, "in_ωB97M-V": {"set_by": "the saddle", "ΔH_kJ_per_mol": 260, "log10_of_the_prefactor_of_exp(−ΔH/RT)_per_s": 13.5}}, "400 °C": {"log10_of_the_rate_per_s": {"ωB97M-V": -6.6, "PBE0-D3(BJ)": -6.1, "r²SCAN-D4": -5.1, "ωB97M(2)": -6.7, "CCSD(T)": -6.9}, "spread_across_methods_in_powers_of_ten": 1.7, "in_ωB97M-V": {"set_by": "the saddle", "ΔH_kJ_per_mol": 261, "log10_of_the_prefactor_of_exp(−ΔH/RT)_per_s": 13.6}}}, "species": [{"species": "GaMe2(OiPr)", "name": "isopropoxodimethylgallium", "formula": "C5H13GaO", "spin": "singlet", "starts_relaxed": {"by the learned potential": 32, "by DFT, until clearly higher": 2}, "in_PBE0-D3(BJ)": {"bonds_to_the_centre": [{"ligand": "Me", "count": 2, "distances_Å": {"Ga–C": 1.953}, "bond_order": 0.87, "relaxed_force_constant_N_per_m": 234, "ligand's_intrinsic_charge_e": -0.3}, {"ligand": "OiPr", "count": 1, "distances_Å": {"Ga–O": 1.792}, "bond_order": 0.85, "relaxed_force_constant_N_per_m": 340, "ligand's_intrinsic_charge_e": -0.44}], "angles_degrees": {"C–Ga–C": [130], "C–Ga–O": [112, 118]}, "centre's_charge_e": {"intrinsic": 1.03, "Bader": 1.47}, "dipole_moment_D": 1.54, "highest_filled_level_eV": -7.43, "orbital_gap_eV": 7.0, "zero_point_energy_kJ_per_mol": 444.9, "entropy_at_298_K_J_per_mol_K": 447, "strongest_harmonic_infrared_bands_[cm⁻¹,km/mol]": [[657, 54], [778, 82], [1022, 101], [1166, 114], [3129, 92]], "atoms_Å": "Ga 0.000 0.000 0.000; C -0.622 -1.696 0.742; H -1.449 -2.101 0.159; H -0.984 -1.539 1.762; H 0.180 -2.434 0.781; C -0.998 1.466 -0.796; H -1.690 1.895 -0.069; H -0.316 2.246 -1.135; H -1.590 1.118 -1.644; C 4.060 -0.262 -0.044; C 2.712 -0.562 0.582; C 2.753 -0.419 2.093; O 1.763 0.319 0.026; H 4.007 -0.366 -1.129; H 4.356 0.764 0.185; H 4.830 -0.940 0.333; H 2.449 -1.605 0.344; H 3.500 -1.082 2.535; H 2.998 0.610 2.362; H 1.782 -0.666 2.531"}}, {"species": "GaMe2(OH)", "name": "hydroxodimethylgallium", "formula": "C2H7GaO", "spin": "singlet", "starts_relaxed": {"by the learned potential": 24, "by DFT, until clearly higher": 1}, "in_PBE0-D3(BJ)": {"bonds_to_the_centre": [{"ligand": "Me", "count": 1, "distances_Å": {"Ga–C": 1.944}, "bond_order": 0.88, "relaxed_force_constant_N_per_m": 244, "ligand's_intrinsic_charge_e": -0.29}, {"ligand": "Me", "count": 1, "distances_Å": {"Ga–C": 1.954}, "bond_order": 0.86, "relaxed_force_constant_N_per_m": 234, "ligand's_intrinsic_charge_e": -0.31}, {"ligand": "OH", "count": 1, "distances_Å": {"Ga–O": 1.796}, "bond_order": 0.87, "relaxed_force_constant_N_per_m": 343, "ligand's_intrinsic_charge_e": -0.46}], "angles_degrees": {"C–Ga–C": [131], "C–Ga–O": [112, 117]}, "centre's_charge_e": {"intrinsic": 1.06, "Bader": 1.47}, "dipole_moment_D": 1.89, "highest_filled_level_eV": -7.75, "orbital_gap_eV": 7.25, "zero_point_energy_kJ_per_mol": 223.3, "entropy_at_298_K_J_per_mol_K": 359, "strongest_harmonic_infrared_bands_[cm⁻¹,km/mol]": [[403, 86], [609, 46], [668, 102], [777, 53], [831, 102]], "atoms_Å": "Ga 0.000 0.000 0.000; C 0.017 -1.740 0.866; H 1.021 -2.158 0.943; H -0.617 -2.433 0.313; H -0.399 -1.650 1.872; C 1.455 1.198 -0.515; H 1.291 2.194 -0.100; H 1.487 1.298 -1.603; H 2.424 0.834 -0.175; O -1.669 0.552 -0.367; H -1.722 1.410 -0.788"}}, {"species": "propene", "name": "propene", "formula": "C3H6", "smiles": "C=CC", "spin": "singlet"}], "run_times": ["search over shapes, conformers and spins, with the learned potential OrbMol-v2, 3 runs (9 to 20 atoms): 18 to 175 s each on 4 vCPUs (AMD EPYC).", "PBE0-D3(BJ) relaxations and vibrations, in the DFT code (20 atoms): 191 s on 8 vCPUs (AMD EPYC).", "single points in four functionals, with PBE0's charges and bond orders, in the DFT code, 2 runs (20 atoms): 103 to 111 s each on 8 vCPUs (AMD EPYC).", "PBE0-D3(BJ) relaxations and vibrations, in the DFT code, 2 runs (9 to 11 atoms): 12 to 40 s each on 4 vCPUs (AMD EPYC).", "single points in four functionals, with PBE0's charges and bond orders, in the DFT code, 2 runs (9 to 11 atoms): 27 to 62 s each on 4 vCPUs (AMD EPYC).", "CCSD(T) in a triple-zeta basis, and MP2 in a quadruple-zeta one, in the DFT code, 3 runs (11 to 20 atoms): 18 to 353 s each on 16 vCPUs (AMD EPYC).", "CCSD(T) in a triple-zeta basis, and MP2 in a quadruple-zeta one, in the DFT code (9 atoms): 7 s on 8 vCPUs (AMD EPYC).", "search for the saddle point, with the learned potential OrbMol-v2 (20 atoms): 614 s on 4 vCPUs (AMD EPYC).", "PBE0-D3(BJ) saddle search and vibrations, in the DFT code (20 atoms): 416 s on 8 vCPUs (AMD EPYC)."]}